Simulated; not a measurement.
{"material": "amorphous SiO₂/largely crystalline HfO₂ with an oxide layer of 50% La and 50% Y", "family": "dipole layers between amorphous silica and largely crystalline hafnia", "design": {"dopant": "Y", "codopant": "La", "share": 50}, "added_cations_1e14_per_cm2": {"La": 3.63, "Y": 3.63}, "method": "Learned potentials made this structure. NEP89 quenched the two films, and PET-MAD relaxed them, and then, with every mass set to 25 u, melted the middle of the stack at 5000 K, held it at 3200 K for 4.5 ps, cooled it to 1400 K in 9 ps and then to 100 K, and relaxed it. r²SCAN at 500 eV (PAW, Γ point, dipole correction) then relaxed it for up to 12 steps, towards 0.12 eV/Å. Atoms tagged 0 stayed where the potentials put them, and those tagged 2 moved as one body. The undoped stacks' and crystalline oxides' values were calculated beforehand in the DFT code, with the same PAW files. A threshold shift is the vacuum step of a blank, which is the same stack with a layer of HfO₂, less this stack's.", "check_against_measurements": "This method missed its check: for six elements, differences between mean shifts were 0.32 V off, where 0.25 was allowed and predicting no change gives 0.44. That supports a large change's direction, and not its size. The other quantities are unchecked. Measured with Y alone, in other stacks: −0.14 V for 0.1 nm of its oxide, and −0.22 V for 0.7 nm (Zheng et al., IEEE Transactions on Electron Devices, 2022).", "limits": "There is no silicon channel, gate metal or fixed charge, and the layer was put at the interface by hand. The potentials have no explicit long-range electrostatics. PET-MAD's energies favour large dipoles more than r²SCAN's do, so it probably exaggerates differences between layers. The slab's free faces can set its gap. The melt's height is fixed by an assumed volume for each oxide, which the added thickness mostly repeats.", "note": "This is one small glass. Its step scatters from glass to glass by 0.6 to 1.2 V, depending on the layer, so only the mean of many is a prediction. A state's shares are as the DFT code divides it among the atoms, and another division would give other shares.", "zero_of_the_shifts": "The blank only adds HfO₂ to HfO₂, which should shift nothing, yet its vacuum step lies 0.26 ± 0.05 V from that of the stack with no layer, for an unknown cause. So the zero of these shifts is unsure by about that much, and those from the blank were mostly more negative than the measured ones.", "threshold_shift_of_all_cells_V": {"mean": -0.47, "standard_error": 0.073, "cells": 127, "mean_from_the_stack_with_no_layer": -0.209}, "r2SCAN": {"vacuum_step_hafnia_less_silica_eV": -1.349, "slab_gap_eV": 3.982, "highest_filled_state_shares": {"Si": 0.0, "O": 0.94, "Hf": 0.0, "La": 0.03, "Y": 0.02}, "lowest_empty_state_shares": {"Si": 0.0, "O": 0.4, "Hf": 0.6, "La": 0.0, "Y": 0.0}, "threshold_shift_V": -0.046, "largest_force_left_eV_per_angstrom": 0.049, "dopants": {"La": {"effective_coordination_number": 5.05, "oxygen_bond_angstrom": 2.401, "share_of_its_oxygens_on_Si": 0.16, "share_of_its_oxygens_on_Hf": 0.68}, "Y": {"effective_coordination_number": 4.37, "oxygen_bond_angstrom": 2.207, "share_of_its_oxygens_on_Si": 0.43, "share_of_its_oxygens_on_Hf": 0.29}}, "Si_O_Si_bridges": 45, "oxygens_on_one_Si": 6, "O_O_bonds": 0}, "structure_from_the_learned_potentials": {"cell_angstrom": [10.5, 10.5, 29.0], "elements": "Si O O Si O O O O O O O O O O Si O O O O Si O Si O Si O O O Si O O Si O Si Si O O O O O Si O O Si Si Si Si Si O O O O O O Si Si O O O Si Si Si Si O O O O O O Si Si O O O O Hf O O Hf Hf O O Hf O O O O O Hf Hf O O Hf Hf O O Hf O O O O O Hf O O O Hf Hf Hf O O Hf O O O Hf O O O O O O O O Hf O Hf Hf Hf Hf O O O O O O O O Hf Hf Hf Hf O O O O La O O O Y La Y La La O O Y O O O O Y O O", "tags": "10011111001101001000000010101101100110010001010000011001001111001111100122122122222111111222112121112121222112121222112211221121211122121222111111111111111111111111", "positions_angstrom": [[5.6, 5.205, 9.785], [6.033, 1.217, 6.162], [3.886, 8.082, 8.478], [4.389, 3.798, 12.318], [1.062, 1.288, 11.731], [1.36, 6.487, 11.651], [10.227, 0.283, 9.672], [7.008, 4.469, 10.08], [4.447, 2.524, 7.889], [1.002, 2.716, 5.126], [7.543, 1.94, 14.44], [7.317, 1.762, 10.371], [8.086, 0.843, 7.848], [1.462, 7.939, 9.576], [3.244, 1.565, 8.418], [6.092, 9.52, 7.694], [4.063, 4.912, 13.446], [9.304, 9.105, 7.897], [6.905, 5.936, 5.891], [1.547, 9.244, 5.729], [5.449, 5.414, 8.141], [9.769, 4.477, 8.358], [0.288, 3.91, 7.258], [2.596, 6.413, 5.852], [6.589, 0.419, 12.428], [10.462, 9.365, 5.45], [7.876, 9.818, 10.083], [6.982, 0.121, 6.864], [1.174, 3.911, 11.329], [4.569, 4.329, 10.764], [2.14, 1.703, 5.74], [9.701, 5.603, 12.387], [4.968, 8.011, 11.198], [4.805, 9.402, 8.665], [7.857, 9.764, 5.796], [9.01, 3.228, 9.028], [3.341, 8.121, 11.493], [8.753, 5.523, 7.668], [1.642, 5.239, 5.254], [1.992, 2.514, 11.248], [5.622, 3.816, 5.99], [9.032, 7.354, 5.833], [8.516, 5.862, 6.104], [7.696, 0.452, 11.259], [4.952, 2.414, 6.338], [0.077, 0.106, 11.267], [9.152, 8.893, 6.262], [4.192, 6.049, 5.833], [2.104, 0.169, 5.188], [2.278, 7.878, 5.147], [9.487, 4.816, 5.243], [2.675, 2.065, 9.84], [0.795, 9.182, 11.682], [5.515, 5.344, 6.505], [2.284, 7.912, 8.23], [5.229, 9.322, 10.229], [2.138, 6.531, 7.407], [2.01, 1.713, 7.376], [8.878, 10.308, 8.87], [1.774, 7.976, 11.149], [0.269, 5.28, 11.204], [8.034, 3.225, 10.335], [3.814, 0.082, 8.256], [1.738, 9.137, 7.333], [10.386, 5.342, 9.629], [9.15, 0.286, 12.047], [5.476, 6.699, 10.381], [3.2, 2.672, 12.316], [6.214, 1.544, 13.58], [0.465, 4.179, 5.668], [3.65, 2.209, 5.391], [5.758, 8.03, 12.587], [7.342, 10.142, 23.808], [2.094, 3.131, 23.826], [7.609, 8.371, 19.786], [2.094, 10.135, 23.813], [4.537, 6.628, 23.874], [2.182, 8.508, 19.814], [5.966, 3.131, 22.334], [9.781, 3.134, 23.872], [7.341, 3.138, 23.802], [0.721, 10.136, 22.342], [9.783, 6.638, 23.865], [3.83, 5.269, 18.661], [0.983, 8.423, 18.248], [8.797, 10.011, 19.638], [4.526, 3.309, 16.45], [4.84, 3.408, 18.485], [2.148, 4.833, 19.718], [2.094, 6.638, 23.824], [4.538, 3.126, 23.869], [0.723, 3.137, 22.351], [5.212, 6.725, 18.142], [2.941, 8.378, 14.609], [10.107, 4.885, 22.056], [4.961, 10.118, 18.539], [2.13, 8.383, 21.862], [0.976, 10.223, 20.119], [6.246, 10.143, 20.245], [9.124, 1.416, 17.932], [7.378, 8.385, 21.857], [2.531, 8.466, 16.508], [10.105, 8.387, 22.05], [1.38, 6.649, 20.242], [2.133, 4.888, 21.869], [8.636, 8.386, 23.439], [3.386, 1.378, 23.447], [7.695, 1.27, 19.657], [3.662, 8.084, 18.454], [7.38, 4.893, 21.853], [2.418, 1.444, 19.766], [4.537, 10.128, 23.872], [8.663, 6.728, 19.426], [9.783, 10.136, 23.865], [8.633, 1.386, 23.436], [7.377, 1.386, 21.85], [0.928, 3.117, 20.256], [6.153, 6.649, 20.126], [10.106, 1.389, 22.052], [4.85, 1.379, 22.05], [9.268, 9.227, 17.002], [8.746, 3.058, 19.994], [4.855, 4.882, 22.059], [3.386, 8.378, 23.448], [0.985, 4.636, 18.157], [7.661, 4.86, 19.554], [8.633, 4.885, 23.439], [0.031, 10.277, 18.09], [5.968, 10.132, 22.339], [3.906, 1.458, 18.237], [3.492, 10.159, 19.952], [4.29, 9.832, 16.594], [2.13, 1.39, 21.862], [4.854, 8.379, 22.056], [7.214, 8.749, 14.884], [7.343, 6.637, 23.818], [0.389, 3.903, 14.657], [0.724, 6.636, 22.347], [5.972, 6.632, 22.344], [3.389, 4.879, 23.452], [10.183, 3.115, 18.552], [3.44, 3.192, 19.971], [6.228, 3.135, 20.004], [6.279, 4.936, 17.997], [6.461, 1.0, 18.063], [10.065, 6.611, 17.272], [6.367, 8.515, 18.17], [5.01, 6.813, 16.145], [8.882, 4.54, 17.943], [5.446, 4.898, 15.195], [1.422, 5.814, 14.263], [5.051, 8.856, 14.503], [3.148, 1.392, 15.999], [7.698, 0.056, 16.157], [8.841, 3.269, 11.694], [1.488, 10.202, 16.488], [8.953, 3.767, 13.752], [1.198, 1.634, 18.154], [1.728, 6.664, 16.372], [5.117, 0.758, 14.49], [5.686, 2.963, 12.919], [8.21, 7.153, 13.738], [9.854, 6.815, 14.973], [7.387, 5.268, 14.338]]}, "structure_after_r2SCAN": {"cell_angstrom": [10.5, 10.5, 29.0], "elements": "Si O O Si O O O O O O O O O O Si O O O O Si O Si O Si O O O Si O O Si O Si Si O O O O O Si O O Si Si Si Si Si O O O O O O Si Si O O O Si Si Si Si O O O O O O Si Si O O O O Hf O O Hf Hf O O Hf O O O O O Hf Hf O O Hf Hf O O Hf O O O O O Hf O O O Hf Hf Hf O O Hf O O O Hf O O O O O O O O Hf O Hf Hf Hf Hf O O O O O O O O Hf Hf Hf Hf O O O O La O O O Y La Y La La O O Y O O O O Y O O", "tags": "10011111001101001000000010101101100110010001010000011001001111001111100122122122222111111222112121112121222112121222112211221121211122121222111111111111111111111111", "positions_angstrom": [[5.612, 5.213, 9.759], [6.033, 1.217, 6.162], [3.886, 8.082, 8.478], [4.388, 3.87, 12.213], [1.079, 1.308, 11.753], [1.428, 6.494, 11.598], [10.246, 0.296, 9.671], [7.007, 4.472, 10.095], [4.447, 2.524, 7.889], [1.002, 2.716, 5.126], [7.619, 2.126, 14.275], [7.341, 1.775, 10.355], [8.086, 0.843, 7.848], [1.46, 7.973, 9.571], [3.244, 1.565, 8.418], [6.092, 9.52, 7.694], [4.066, 5.017, 13.302], [9.304, 9.105, 7.897], [6.905, 5.936, 5.891], [1.547, 9.244, 5.729], [5.449, 5.414, 8.141], [9.769, 4.477, 8.358], [0.288, 3.91, 7.258], [2.596, 6.413, 5.852], [6.603, 0.476, 12.402], [10.462, 9.365, 5.45], [7.899, 9.824, 10.078], [6.982, 0.121, 6.864], [1.201, 3.927, 11.283], [4.509, 4.363, 10.653], [2.14, 1.703, 5.74], [9.734, 5.66, 12.285], [5.016, 8.008, 11.158], [4.805, 9.402, 8.665], [7.857, 9.764, 5.796], [9.014, 3.235, 9.027], [3.392, 8.116, 11.442], [8.753, 5.523, 7.668], [1.642, 5.239, 5.254], [2.008, 2.525, 11.242], [5.622, 3.816, 5.99], [9.032, 7.354, 5.833], [8.516, 5.862, 6.104], [7.727, 0.469, 11.24], [4.952, 2.414, 6.338], [0.106, 0.12, 11.267], [9.152, 8.893, 6.262], [4.192, 6.049, 5.833], [2.104, 0.169, 5.188], [2.278, 7.878, 5.147], [9.487, 4.816, 5.243], [2.683, 2.045, 9.847], [0.84, 9.201, 11.677], [5.515, 5.344, 6.505], [2.284, 7.912, 8.23], [5.257, 9.339, 10.216], [2.138, 6.531, 7.407], [2.01, 1.713, 7.376], [8.896, 10.317, 8.865], [1.82, 8.001, 11.13], [0.32, 5.306, 11.145], [8.048, 3.24, 10.34], [3.814, 0.082, 8.256], [1.738, 9.137, 7.333], [10.432, 5.362, 9.579], [9.172, 0.275, 12.04], [5.519, 6.708, 10.342], [3.224, 2.718, 12.303], [6.284, 1.736, 13.442], [0.465, 4.179, 5.668], [3.65, 2.209, 5.391], [5.852, 8.032, 12.515], [7.552, 10.469, 23.516], [2.304, 3.458, 23.533], [7.81, 8.709, 19.493], [2.304, 10.463, 23.521], [4.747, 6.955, 23.582], [2.381, 8.825, 19.538], [6.176, 3.458, 22.042], [9.991, 3.462, 23.579], [7.551, 3.466, 23.509], [0.931, 10.464, 22.049], [9.993, 6.966, 23.573], [4.019, 5.606, 18.416], [1.214, 8.755, 17.96], [8.987, 10.35, 19.384], [4.592, 3.662, 16.207], [5.005, 3.733, 18.216], [2.329, 5.156, 19.426], [2.304, 6.966, 23.532], [4.747, 3.453, 23.577], [0.933, 3.465, 22.058], [5.398, 7.055, 17.888], [3.108, 8.709, 14.341], [10.316, 5.213, 21.764], [5.134, 10.441, 18.28], [2.34, 8.711, 21.57], [1.162, 10.551, 19.829], [6.438, 10.461, 19.962], [9.313, 1.713, 17.647], [7.588, 8.713, 21.564], [2.711, 8.765, 16.224], [10.315, 8.714, 21.758], [1.547, 6.969, 19.942], [2.343, 5.216, 21.576], [8.846, 8.714, 23.146], [3.596, 1.706, 23.155], [7.882, 1.603, 19.365], [3.871, 8.377, 18.246], [7.59, 5.221, 21.56], [2.604, 1.768, 19.481], [4.747, 10.456, 23.58], [8.852, 7.043, 19.184], [9.993, 10.464, 23.572], [8.843, 1.713, 23.144], [7.587, 1.714, 21.558], [1.107, 3.434, 19.955], [6.354, 6.984, 19.84], [10.315, 1.717, 21.76], [5.06, 1.707, 21.758], [9.45, 9.448, 16.84], [8.94, 3.388, 19.69], [5.065, 5.21, 21.767], [3.596, 8.705, 23.155], [1.19, 4.929, 17.854], [7.846, 5.18, 19.261], [8.843, 5.213, 23.147], [0.232, 10.587, 17.83], [6.178, 10.459, 22.047], [4.102, 1.774, 17.987], [3.671, 10.484, 19.688], [4.419, 10.09, 16.378], [2.34, 1.718, 21.57], [5.064, 8.707, 21.764], [7.383, 8.957, 14.671], [7.553, 6.965, 23.526], [0.473, 3.988, 14.59], [0.934, 6.964, 22.055], [6.182, 6.96, 22.052], [3.599, 5.207, 23.16], [10.369, 3.432, 18.235], [3.616, 3.518, 19.691], [6.42, 3.448, 19.717], [6.448, 5.252, 17.702], [6.64, 1.31, 17.784], [10.255, 6.944, 17.074], [6.568, 8.848, 17.876], [5.122, 7.174, 15.901], [9.061, 4.873, 17.658], [5.506, 5.237, 14.991], [1.533, 5.873, 14.162], [5.215, 9.154, 14.288], [3.228, 1.706, 15.746], [7.871, 0.245, 15.955], [8.873, 3.281, 11.682], [1.619, 10.494, 16.182], [9.013, 3.925, 13.709], [1.398, 1.942, 17.852], [1.93, 6.941, 16.118], [5.166, 1.034, 14.366], [5.756, 3.106, 12.714], [8.316, 7.31, 13.56], [9.969, 6.948, 14.781], [7.461, 5.455, 14.186]]}, "run_times": ["melt and quench of 2 cells with the learned potential PET-MAD, 64 runs (164 atoms): 2,555 to 6,030 s each on 4 vCPUs (AMD EPYC, Intel Xeon).", "r²SCAN relaxation, 128 runs (164 atoms): 91 to 1,056 s each on 16 vCPUs (AMD EPYC, Intel Xeon).", "HSE06 single point, 4 runs (164 atoms): 394 to 1,043 s each on 16 vCPUs (AMD EPYC, Intel Xeon)."]}